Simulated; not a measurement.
{"formula": "Ca4Ag2ZnIn", "space_group": "R-3m", "property": "relaxed structure and formation energy", "method": {"name": "r²SCAN", "program": "dft", "known_error": "On alloys and other crystals with few anions or none in our tests, it missed measured formation enthalpies by 0.05 eV per atom and volumes by 1.5% on average. Its competing phases and elements may have used any of our builds. Put on one zero, their energies agreed within 0.13 meV per atom in nine of ten, but about one magnetic run in fifty ended in another state."}, "notes": ["A learned potential took the relaxation's first steps, and DFT finished it. No distortion of lower symmetry was looked for, except any that an order of spins or orbitals brings, so the crystal may be unstable against one.", "The hull is built from a list of measured and predicted phases of these elements, in the same method. Most of those were relaxed by a learned potential and then loosely by DFT, which in a few left the potential's cell as it was.", "In our tests the cohesive energies of 22 transition metals missed by 0.4 eV per atom on average, and a compound carries its elements' errors in proportion.", "The states at the Fermi level are averaged over about 0.1 eV.", "A label such as Ca1 counts that element's sites, in the structure's order.", "The formation energy is relative to fcc Ca, fcc Ag, hcp Zn and tetragonal In.", "Our list of phases has no other structure of this formula, so none was compared."], "structure": {"cell": {"a": 5.258, "c": 25.793}, "sites": [["Ca", "6c", 0, 0, 0.1225], ["Ca", "6c", 0, 0, 0.373], ["Ag", "6c", 0, 0, 0.2482], ["Zn", "3a", 0, 0, 0], ["In", "3b", 0, 0, 0.5]], "relaxed_in": "r²SCAN", "before_relaxation": {"source": "a calculated one from the Alexandria database", "space_group": "R-3m", "cell": {"a": 5.298, "c": 25.919}, "sites": [["Ca", "6c", 0, 0, 0.1228], ["Ca", "6c", 0, 0, 0.3731], ["Ag", "6c", 0, 0, 0.2484], ["Zn", "3a", 0, 0, 0], ["In", "3b", 0, 0, 0.5]]}}, "values": {"formation_energy_eV_per_atom": -0.332, "energy_above_hull_meV_per_atom": 43, "cohesive_energy_eV_per_atom": 2.58, "band_gap_eV": 0.0, "states_at_fermi_level_per_eV_per_atom": 0.49, "unenhanced_sommerfeld_coefficient_mJ_per_K2_per_mol_of_atoms": 1.15, "density_g_per_cm3": 4.49, "volume_Å3_per_atom": 25.73, "magnetic_order": "none", "dimensions_of_bonding": 3, "is_polar": false, "nearest_neighbours_Å": {"Ca–Zn": 3.16, "Ca–Ag": 3.18, "Ca–In": 3.24}, "neighbours": {"Ca1": "1 Zn at 3.16 Å, 4 Ag (3 at 3.18 and 1 at 3.24 Å), 3 In at 3.24 Å and 6 Ca (3 at 3.71 and 3 at 3.80 Å)", "Ca2": "3 Zn at 3.20 Å, 4 Ag (1 at 3.22 and 3 at 3.25 Å), 1 In at 3.28 Å and 6 Ca (3 at 3.66 and 3 at 3.71 Å)", "Ag": "8 Ca at 3.18 to 3.25 Å and 3 In at 3.69 Å", "Zn": "8 Ca (2 at 3.16 and 6 at 3.20 Å) [cube]", "In": "8 Ca (6 at 3.24 and 2 at 3.28 Å) and 6 Ag at 3.69 Å"}, "shortest_distances_of_other_pairs_Å": {"Ag–Zn": 3.75}, "lowest_mixture_of_other_formulas": [{"formula": "CaAg", "space_group": "Cmcm", "share_of_atoms": 0.375, "formation_energy_eV_per_atom": -0.306, "structure_is_from": "the Materials Project"}, {"formula": "Ca5Ag2In", "space_group": "I4/mcm", "share_of_atoms": 0.25, "formation_energy_eV_per_atom": -0.364, "structure_is_from": "Alexandria"}, {"formula": "CaIn", "space_group": "I4/mmm", "share_of_atoms": 0.188, "formation_energy_eV_per_atom": -0.586, "structure_is_from": "the Materials Project"}, {"formula": "CaZn2", "space_group": "Imma", "share_of_atoms": 0.188, "formation_energy_eV_per_atom": -0.318, "structure_is_from": "the Materials Project"}], "energy_above_that_mixture_meV_per_atom": 43}, "notes_on_the_results": {"notes": ["No lower state came from starting with parallel or opposed spins."]}, "run_times": {"relaxation_and_ground_state": ["The learned potential PET-MAD, first guess at the structure, which DFT may not use (8 atoms): 10 s on 4 vCPUs (AMD EPYC).", "r²SCAN single point, 7 runs (8 atoms): from 10 s (196 k-points, light settings) to 22 s (196 k-points, spin-polarised, light settings) on 4 vCPUs (AMD EPYC), summing to 1.8 min.", "r²SCAN single point, 3 runs (16 atoms, spin-polarised, light settings): from 11 s (98 k-points) to 20 s (100 k-points) on 16 vCPUs (AMD EPYC), summing to 47 s.", "r²SCAN relaxation (8 atoms, 196 k-points, 4 steps): 27 s on 4 vCPUs (AMD EPYC).", "r²SCAN single point with band energies (8 atoms, 256 k-points, bands at 150 k-points): 12 s on 16 vCPUs (AMD EPYC).", "Together these used 26 vCPU-minutes."]}}